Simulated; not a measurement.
{"formula": "LiF", "space_group": "Fm-3m", "property": "the optical frequencies, with the atoms that move in each", "method": {"name": "lattice dynamics at Γ, starting from the crystal as relaxed in revPBE", "program": "our DFT code", "run_in": "revPBE", "as_run": ["Our DFT code calculated the vibrations at Γ by perturbation theory in revPBE, for the relaxed crystal."], "in_general": "The harmonic frequencies at the zone centre of the primitive cell are calculated in the ground state's own method and magnetic order, for a metal or an insulator. They leave out the longitudinal shift, anharmonicity and the rest of the zone, so they can't show that a crystal is stable. Against 15 or more crystals' measurements, r²SCAN's and HSE06's highest frequency was typically 2 or 3% off, more if soft. Our DFT code gives the force constants, or VASP the forces on displaced atoms, from which our own scripts take them. The scripts impose the crystal's symmetry and the acoustic sum rule, and find the modes."}, "notes": ["Our DFT code calculated the vibrations at Γ by perturbation theory in revPBE, for the relaxed crystal."], "structure": {"cell": {"a": 4.144}, "sites": [["Li", "4a", 0, 0, 0], ["F", "4b", 0.5, 0.5, 0.5]], "relaxed_in": "revPBE", "starting_structure": "a measured one from the Crystallography Open Database"}, "values": {"lowest_optical_vibration_at_Γ_in_cm⁻¹": 234, "highest_vibration_at_Γ_without_the_longitudinal_shift_in_cm⁻¹": 234}, "notes_on_the_results": {"notes": ["Optical vibrations at Γ in cm⁻¹: 234 (×3). Its kinetic energy is 73% Li and 27% F. In a polar crystal these are the transverse frequencies.", "Each element's frequency in cm⁻¹, if one of its atoms moved in every primitive cell, all in step, with the other atoms held, as a root mean square over sites and directions: Li 200 and F 121. That leaves out the forces between an atom and its own copies, the nearest 2.9 Å away, so an atom that moved alone could be far faster. The root mean square of all the frequencies at Γ, with the three acoustic ones as zero, is 165 cm⁻¹."]}, "run_times": {"this_calculation": ["Our DFT code, revPBE DFPT Γ-point phonons with their ground state (2 atoms, 8×8×8 k-mesh): 2 s on 4 vCPUs (Intel Xeon)."]}}